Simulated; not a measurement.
{"formula": "CdInO(AsO4)", "space_group": "C2/c", "property": "refractive index and optical absorption", "method": {"name": "r²SCAN by independent particles, moved to HSE06's gap, without excitons, local fields, phonons or spin–orbit coupling", "program": "dft", "known_error": "In our tests on 54 crystals with direct gaps over 1.2 eV, it missed the refractive index measured below the gap by 3% on average, while Abbe numbers were about a quarter too high, and absorption near the edge was often only half the measured."}, "notes": ["The onsets share the error of HSE06's gap. In our tests on 31 oxides and halides of Zn, Cd, Ga, In, Ge, Sn or Sb, HSE06's gap was nearly always narrower than the measured one, by 0.55 eV on average.", "The remaining notes are on the crystal's structure and ground state.", "The gap of an oxide of Zn, Cd, In or tetravalent Sn in r²SCAN is often half the real one."], "structure": {"cell": {"a": 7.068, "b": 8.965, "c": 7.358, "beta": 113.15}, "sites": [["Cd", "4e", 0, 0.3279, 0.25], ["In", "4a", 0, 0, 0], ["As", "4e", 0, 0.6674, 0.25], ["O", "4e", 0, 0.0943, 0.25], ["O", "8f", 0.1099, 0.2248, 0.6298], ["O", "8f", 0.1657, 0.4535, 0.914]], "relaxed_in": "r²SCAN", "starting_structure": "a calculated one from the Alexandria database"}, "values": {"refractive_index_at_long_wavelengths": 1.86, "electronic_permittivity": 3.47, "refractive_index_at_589_nm": 1.9, "refractive_index_at_589_nm_by_polarisation": {"at 12° from a": 1.86, "at 12° from c": 1.9, "along b": 1.94}, "birefringence_at_long_wavelengths": 0.071, "birefringence_at_589_nm": 0.071, "abbe_number": 32, "onset_of_direct_absorption_at_1_per_μm_eV": 3.53, "onset_above_band_gap_eV": 0.36, "onset_of_direct_absorption_at_10_per_μm_eV": 5.12, "direct_absorption_at_589_nm_per_μm": 0, "efficiency_of_an_ideal_solar_cell_0.5_μm_thick_by_direct_absorption_percent": 1.0}, "ground_state": {"method": "r²SCAN", "program": "dft", "energy_above_hull_meV_per_atom": 18, "magnetic_order": "none"}, "notes_on_the_results": {"notes": ["Every transition is moved up by 1.16 eV, which makes the least direct gap 3.19 eV, as in HSE06. That is also its band gap, to within 0.02 eV.", "The transition across r²SCAN's least direct gap, at Γ, is forbidden or nearly so: its Kane energy 2|p|²/m is under 0.01 eV. The first transition at that point whose mean Kane energy is 1 eV or more lies 0.24 eV higher.", "Direct absorption that is under 1 per μm, but can still matter in a thick piece, begins at the least direct gap of 3.19 eV.", "Some polarisation reaches 1 per μm at 3.44 eV, and at 4.10 eV all of them do, a spread of 0.66 eV. The first polarisation lies nearly perpendicular to the bc plane and the last at 9° from c, 90° apart.", "Up to 10 eV, the mean ε₂, smoothed by 0.1 eV, has peaks of 2.6 at 7.8 eV and 3.5 at 9.0 eV.", "Sunlight (AM1.5G) offers 1.1 mA/cm² above the band gap of 3.17 eV, of which a film 500 nm thick on a mirror, with no reflection at its front, absorbs 0.4. With only the radiative loss of a perfect absorber with that gap, a film's efficiency would be 1.0%."]}, "run_times": {"this_property": ["HSE06 single point with band energies (16 atoms, 45 k-points, bands at 7 k-points): 31 s on 16 vCPUs (Intel Xeon).", "r²SCAN single point with independent-particle optics (16 atoms, 100 k-points, 125 bands, k·p interpolation between the k-points): 2.3 min on 4 vCPUs (Intel Xeon).", "r²SCAN single point with independent-particle optics (16 atoms, 100 k-points, 1 k-point for the optics, 23 empty bands): 51 s on 4 vCPUs (Intel Xeon).", "Together these used 21 vCPU-minutes."]}}